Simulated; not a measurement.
{"formula": "Mg2IrSn2", "space_group": "C2/m", "property": "Bader charges", "method": {"name": "r²SCAN, with Bader's analysis of the density", "program": "our DFT code", "known_error": "In our tests on over 100 crystals, our DFT code's and VASP's mean charges of an element differed by 0.01 e in the median, and by about 0.3 e at most, in perchlorates, where our DFT code's match a calculation with all the electrons."}, "notes": ["Sites are numbered by element in the order of the structure's list, and are given only where an element's atoms differ by 0.05 e or more.", "A Bader charge is not an oxidation state: in a salt it's usually smaller, and in an alloy it also counts how the atoms share the space.", "Our own script averages the atoms' charges, and gives any maximum of the density on a bond between two like atoms of a non-metal or metalloid to those atoms.", "Electrons between the atoms, as in an electride, count as an atom's unless the density has a maximum there.", "The values leave out spin–orbit coupling.", "The remaining notes are on the crystal's structure and ground state.", "r²SCAN puts grey tin, the reference for Sn, about 0.1 eV per atom too far below white tin, the metal (against the real difference in Mehl et al., arXiv:2010.07168). So a metal's formation energy can be about 0.1 eV too high for each Sn atom, as our fit to measured intermetallics also finds, with a wide scatter. That changes its energy above the hull only where elemental Sn is a competing phase."], "values": {"mean_charges_e": {"Mg": 1.56, "Ir": -2.33, "Sn": -0.4}, "charges_of_unlike_sites_e": {"Sn1": 0.2, "Sn2": -1.0}, "mean_basin_volumes_Å3": {"Mg": 7.1, "Ir": 33.0, "Sn": 30.4}}, "structure": {"cell": {"a": 9.914, "b": 4.122, "c": 11.347, "beta": 111.45}, "sites": [["Mg", "4i", 0.0229, 0, 0.1904], ["Mg", "4i", 0.1921, 0, 0.6522], ["Ir", "4i", 0.3029, 0, 0.1809], ["Sn", "4i", 0.3412, 0, 0.9539], ["Sn", "4i", 0.4575, 0, 0.6077]], "relaxed_in": "r²SCAN", "starting_structure": "a guess, made by putting other elements into a known structure and scaling its cell"}, "ground_state": {"method": "r²SCAN", "program": "our DFT code", "energy_above_hull_meV_per_atom": 73, "magnetic_order": "none"}, "run_times": {"this_property": ["Our DFT code, r²SCAN single point with Bader charges (10 atoms, 432 k-points): 16 s on 16 vCPUs (AMD EPYC)."]}}